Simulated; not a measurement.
{"formula": "SnS", "space_group": "Pnma", "property": "relaxed structure and ground state", "method": {"name": "AM05", "program": "VASP 6.6.1", "in_general": "The crystal is relaxed with density functional theory in VASP, a plane-wave PAW code, using AM05, a GGA functional, with spin. DFT starts from a learned potential's guess (PET-MAD or PET-OMat) where that lies near the starting structure, and from the starting structure too where the guess goes far. A few collinear magnetic orders are tried wherever a moment survives, and the relaxation keeps the starting symmetry unless such an order lowers it. All this is at 0 K, for perfectly ordered crystals, without zero-point energy, spin–orbit coupling, a Hubbard U or long-range dispersion forces. VASP gives the energies, forces and stresses, and our own optimiser moves the atoms and the cell, with the stress corrected for the finite cutoff."}, "values": {"volume_Å3_per_atom": 23.8, "density_g_per_cm3": 5.26, "band_gap_eV": 0.66, "least_direct_gap_eV": 0.79, "magnetic_order": "none"}, "structure": {"cell": {"a": 11.121, "b": 3.977, "c": 4.305}, "sites": [["Sn", "4c", 0.1186, 0.25, 0.1177], ["S", "4c", 0.3523, 0.25, 0.0221]], "relaxed_in": "AM05", "starting_structure": "a measured one from the Crystallography Open Database", "before_relaxation": {"space_group": "Pnma", "cell": {"a": 11.2, "b": 3.987, "c": 4.334}, "sites": [["Sn", "4c", 0.1194, 0.25, 0.1198], ["S", "4c", 0.3508, 0.25, 0.0207]]}}, "measured": ["Measured at an unlisted temperature: a = 11.200 Å, b = 3.987 Å and c = 4.334 Å (Zeitschrift für Kristallographie 148, 295, 1978; COD 8104281). The relaxed volume is 1.6% smaller. In the measured cell, the relaxed fractional coordinates put every atom within 0.02 Å of its measured place."], "notes_on_the_results": {"notes": ["Relaxed SnS: space group Pnma, 8 atoms in the primitive cell, 23.80 Å³ per atom, 5.26 g/cm³", "Neighbours: Sn has 6 S (3 at 2.63 to 2.66 and 3 at 3.26 to 3.34 Å) [SnS₃ trigonal pyramid]. S has 6 Sn (3 at 2.63 to 2.66 and 3 at 3.26 to 3.34 Å). The shortest Sn–Sn distance is 3.46 Å.", "The strongest bonds, judged by their lengths, form layers, and the shortest contact between those is Sn–S at 3.34 Å.", "Elemental S couldn't be calculated in AM05, so there is no formation energy.", "Magnetism: no moments survive from a start with parallel spins.", "Band gap (AM05): 0.66 eV, indirect, from a point near k = (0, 0, 0.43) to a point near k = (0, 0.32, 0). The least direct gap is 0.79 eV, at a point near k = (0, 0.31, 0). Here k is in the reciprocal axes of the conventional cell."]}, "run_times": {"this_calculation": ["VASP, AM05 single point (8 atoms, 24 k-points, spin-polarised, light settings): 35 s on 16 vCPUs (Intel Xeon).", "The learned potential PET-OMat, finite-difference Hessian to precondition DFT's relaxation, 3 runs (8 atoms): 9 to 10 s each on 4 vCPUs, summing to 29 s.", "VASP, AM05 relaxation, 3 runs (8 atoms): from 70 s (24 k-points, 5 steps) to 1.7 min (100 k-points, 3 steps) on 16 vCPUs, summing to 4.4 min.", "VASP, AM05 single point with band energies (8 atoms, 100 k-points, bands at 200 k-points): 2.2 min on 16 vCPUs (AMD EPYC).", "Together these used 2.0 vCPU-hours."]}}